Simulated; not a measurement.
{"formula": "HfZrAl", "space_group": "P6_3/mmc", "property": "electric field gradients and quadrupole couplings", "method": {"name": "r²SCAN", "program": "dft", "known_error": "In our tests on 74 crystals, 83 quadrupole couplings of various elements lay typically 10% from the measured ones, and within 25% four times in five, though small ones can be far off."}, "notes": ["The gradients are for atoms at rest. Vzz is the tensor's principal value of largest size. A coupling is the size of eQVzz/h, for the isotope's tabulated quadrupole moment Q (Stone, IAEA, INDC(NDS)-0833, 2021).", "Spin–orbit coupling is left out, which can move the gradients at and beside Hf. In our tests it moved some heavy elements' by next to nothing, and Bi's in Bi₂Se₃ by over half."], "caution": "Some of these results are doubtful; see the notes after them.", "structure": {"cell": {"a": 4.856, "c": 5.919}, "sites": [["Hf", "2c", "1/3", "2/3", 0.25], ["Zr", "2a", 0, 0, 0], ["Al", "2d", "1/3", "2/3", 0.75]], "relaxed_in": "r²SCAN", "starting_structure": "a calculated one from the Alexandria database"}, "values": {"sites": {"Hf": {"Vzz_1e21_V_per_m2": 12.1, "asymmetry": 0.0, "isotope": "177Hf", "quadrupole_coupling_size_MHz": 984, "highest_NQR_line_MHz": 211}, "Zr": {"Vzz_1e21_V_per_m2": 3.03, "asymmetry": 0.0, "isotope": "91Zr", "quadrupole_coupling_size_MHz": 12.9, "highest_NQR_line_MHz": 3.86}, "Al": {"Vzz_1e21_V_per_m2": 0.72, "asymmetry": 0.0, "Vzz_axis": "along c (towards a neighbouring Hf)", "isotope": "27Al", "quadrupole_coupling_size_MHz": 2.55, "highest_NQR_line_MHz": 0.764}}}, "ground_state": {"method": "r²SCAN", "program": "dft", "energy_above_hull_meV_per_atom": 46, "magnetic_order": "none"}, "notes_on_the_results": {"notes": ["By Löwdin's projections, Al's p orbital along the axis of Vzz holds 0.83 electrons, and the two across it 0.87 each on average. These counts move charge from anions to cations, so they compare only between sites with like neighbours, and to about 0.03 electron. In our tests an imbalance of under 0.2 electron followed the gradient poorly.", "At Hf and Zr, a coarser mesh of k-points may change the gradient by up to a quarter, or by 0.04 × 10²¹ V/m² where it is small."]}, "run_times": {"this_property": ["r²SCAN single point with electric field gradients (6 atoms, 4,046 k-points): 10 s on 16 vCPUs (AMD EPYC).", "r²SCAN single point with electric field gradients (6 atoms, 1,859 k-points): 16 s on 4 vCPUs (AMD EPYC).", "r²SCAN single point (6 atoms, 900 k-points): 13 s on 4 vCPUs (AMD EPYC).", "Together these used 4.6 vCPU-minutes."]}}